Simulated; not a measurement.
{"formula": "Ca3TaN3", "space_group": "Cmcm", "property": "dielectric response", "method": {"name": "r²SCAN perturbation theory, at 0 K", "program": "dft", "known_error": "In our tests against measurements, in r²SCAN, electronic permittivities over 5, in transition metals' compounds, were typically 16% too high (12 crystals), and static ones under 20 in those compounds were 13% off (10, mostly measured at room temperature)."}, "notes": ["In our tests on crystals that have gaps under 1.5 eV and no Pb or Bi, the electronic permittivity was up to 40% off.", "The indices and the reflectance, at normal incidence, hold well below the gap and above the vibrations, and the polarisability is by Clausius and Mossotti's relation. A single permittivity is a mean over directions, and the single index and the reflectance follow from the mean electronic permittivity. The principal indices are listed lowest first, and the birefringence is their spread.", "Tensors have x along a and y in the plane of a and b, and a Born tensor is that of the atom at its site's listed position, with a row for each direction of the field. An element's sites are numbered in the structure's order.", "The listed frequencies are harmonic, at Γ and transverse, with each degenerate set given once. Stability away from Γ wasn't calculated.", "The values leave out spin–orbit coupling."], "caution": "Some of these results are doubtful; see the notes after them.", "values": {"static_permittivity": 18.1, "electronic_permittivity": 8.7, "ionic_permittivity": 9.42, "refractive_index": 2.95, "principal_refractive_indices": [2.34, 2.374, 3.873], "birefringence": 1.533, "reflectance_below_the_gap": 0.244, "electronic_polarisability_Å3_per_formula_unit": 20.5, "static_permittivity_tensor": [[15.1, 0, 0], [0, 12.5, 0], [0, 0, 26.7]], "electronic_permittivity_tensor": [[5.63, 0, 0], [0, 5.47, 0], [0, 0, 15.0]], "born_charges_e": [{"site": "Ca1", "mean": 2.73, "tensor": [[2.88, 0, 0], [0, 2.36, 0], [0, 0, 2.94]]}, {"site": "Ca2", "mean": 2.33, "tensor": [[1.9, -0.52, 0], [-0.38, 2.17, 0], [0, 0, 2.93]]}, {"site": "Ta", "mean": -0.38, "tensor": [[2.59, 0, 0], [0, 1.71, 0], [0, 0, -5.45]]}, {"site": "N1", "mean": -2.35, "tensor": [[-2.28, 0, 0], [0, -3.84, 0], [0, 0, -0.92]]}, {"site": "N2", "mean": -2.33, "tensor": [[-3.49, 0.67, 0], [0.53, -2.29, 0], [0, 0, -1.22]]}], "infrared_active_frequencies_cm-1": [133, 160, 183, 194, 201, 203, 212, 242, 262, 275, 303, 312, 443, 664, 668, 797], "permittivity_that_each_adds": [1.33, 0.78, 1.06, 0.03, 0.17, 3.09, 0.86, 0.0, 0.01, 0.07, 0.59, 0.01, 0.52, 0.46, 0.43, 0.0], "other_optical_frequencies_cm-1": [34, 92, 110, 130, 174, 183, 187, 194, 207, 211, 231, 233, 241, 251, 285, 289, 327, 345, 358, 440, 627, 671, 803], "highest_polar_longitudinal_frequency_cm-1": 799}, "structure": {"cell": {"a": 8.738, "b": 10.627, "c": 5.146}, "sites": [["Ca", "4c", 0, 0.107, 0.25], ["Ca", "8g", 0.2194, 0.3889, 0.25], ["Ta", "4c", 0, 0.6918, 0.25], ["N", "4c", 0, 0.874, 0.25], ["N", "8g", 0.2032, 0.6174, 0.25]], "relaxed_in": "r²SCAN", "starting_structure": "a calculated one, made by putting other elements into a structure from the Materials Project or the Crystallography Open Database and relaxing it with the learned potential PET-OMat"}, "ground_state": {"method": "r²SCAN", "program": "dft", "energy_above_hull_meV_per_atom": 17, "magnetic_order": "none"}, "notes_on_the_results": {"notes": ["The k-mesh may be coarse for the vibrations. It wasn't refined further, since a small error in their forces would change the static permittivity by under 4%.", "The least direct gap is only 0.97 eV in r²SCAN, whose gaps are usually too narrow, so the electronic permittivity and the figures that grow with it may be too large. In our tests r²SCAN's ε∞ was 7% above measurement in GaAs, but 29% in Cu₂O, whose band edge has d states.", "Of the 9.42 that the ions add to the mean permittivity, 3.09 comes from the vibration at 203 cm⁻¹ (kinetic energy 58% N and 40% Ca), 1.33 from that at 133 cm⁻¹ (81% Ca and 16% Ta) and 1.06 from that at 183 cm⁻¹ (68% Ca and 29% Ta). The polar vibrations' mean frequency, weighted by what each adds and taken over inverse squares, is 195 cm⁻¹.", "The lowest optical vibration's kinetic energy is 66% Ca, 18% Ta and 16% N, and the highest one's 100% N.", "The structure's symmetry forbids piezoelectricity.", "The remaining notes are on the crystal's structure and ground state.", "At its size, the gap in r²SCAN is typically 20 to 40% too narrow, by our tests, and can be under half the real one."]}, "run_times": {"this_property": ["r²SCAN DFPT Γ-point phonons, permittivity and Born charges with their ground state (14 atoms, 90 k-points, 250-point k-mesh for the density and further k-points of its own for the field's response): 94 s on 16 vCPUs (AMD EPYC)."]}}